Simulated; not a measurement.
{"formula": "BaLaZnRuO6", "space_group": "I-4", "property": "Bader charges", "method": {"name": "r²SCAN, with Bader's analysis of the density", "program": "our DFT code", "known_error": "In our tests on over 100 crystals, our DFT code's and VASP's mean charges of an element differed by 0.01 e in the median, and by about 0.3 e at most, in perchlorates, where our DFT code's match a calculation with all the electrons."}, "notes": ["A Bader charge is not an oxidation state: in a salt it's usually smaller, and in an alloy it also counts how the atoms share the space.", "Our own script averages the atoms' charges, and gives any maximum of the density on a bond between two like atoms of a non-metal or metalloid to those atoms.", "The remaining notes are on the crystal's structure and ground state.", "r²SCAN can choose the wrong magnetic order, or give one to a crystal that really has none."], "caution": "The crystal's structure or ground state is in some doubt; see the notes after the results.", "structure": {"cell": {"a": 5.602, "c": 8.131}, "sites": [["Ba", "2a", 0, 0, 0], ["La", "2b", 0, 0, 0.5], ["Zn", "2c", 0, 0.5, 0.25], ["Ru", "2d", 0, 0.5, 0.75], ["O", "4f", 0, 0.5, 0.5089], ["O", "8g", 0.1961, 0.2112, 0.7329]], "relaxed_in": "r²SCAN", "starting_structure": "a calculated one from the Materials Project"}, "values": {"mean_charges_e": {"Ba": 1.58, "La": 2.18, "Zn": 1.4, "Ru": 2.06, "O": -1.2}, "mean_basin_volumes_Å3": {"Ba": 20.2, "La": 18.3, "Zn": 8.3, "Ru": 9.6, "O": 11.9}}, "ground_state": {"method": "r²SCAN", "program": "our DFT code", "energy_above_hull_meV_per_atom": 21, "magnetic_order": "antiferromagnetic"}, "notes_on_the_results": {"notes": ["The remaining notes are on the crystal's structure and ground state.", "Without a U, the gap in r²SCAN of a compound with moments on an open d shell can be several times too narrow.", "The ground state leaves out spin–orbit coupling, which is strong on Ru, and can change or remove the moments, and with them the order and any gap."]}, "run_times": {"this_property": ["Our DFT code, r²SCAN single point with Bader charges (20 atoms, 216 k-points, spin-polarised): 65 s on 16 vCPUs (AMD EPYC)."]}}